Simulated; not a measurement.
{"series": "Capture at the (0/-1) level of F_C in 4H-SiC, alone and with a neighbouring defect", "what_changes": "the neighbour", "about": "These values are gathered from the members' own records, and the series may have further members that aren't given here. A pair of members is compared in the methods that have both. The methods disagree on it if two put it in opposite orders, each by more than any stated margin, and it's otherwise too close to tell if one is within that margin. Signs are counted likewise. A percentage is null where the mean size is within the margin. Agreement between methods doesn't show that they're right.", "quantities": [{"quantity": "the level above the valence band, in eV", "methods_and_checks": ["DFT, in supercells of 120 to 224 sites, with the screened hybrid HSE06, r²SCAN with 1/ε∞ of exact exchange (DD-r²SCAN), the middle-range hybrid HISS and plain r²SCAN. Each has its own band edges and its own curves, along the line between the two charges' minima. A small v is a vacancy. HSE06's levels passed their lab check, missing 55 measured ones, mostly in Si, Ge and GaN, by 0.13 eV on average (10% of the gap), while HISS's and r²SCAN's failed it. HSE06's differences within a host missed by 0.14 eV, nearly their own mean size, its only three in oxides were about 0.4 eV too shallow, and no gate oxide or silicon nitride was checked."], "members": [{"member": "F_C–v_C", "note": "It lies on the quasi-cubic site of C and the quasi-cubic site of C. Its own record has further notes.", "HSE06": 2.2, "DD-r²SCAN": 2.41, "HISS": 2.65, "r²SCAN": 1.84}, {"member": "F_C–v_Si", "note": "It lies on the hexagonal site of C and the quasi-cubic site of Si. Its own record has further notes.", "HSE06": 2.04, "DD-r²SCAN": 2.22, "HISS": 2.4, "r²SCAN": 1.7}, {"member": "Be_Si–F_C", "note": "It lies on the hexagonal site of Si and the quasi-cubic site of C. 0 is never the stable charge. Its own record has further notes.", "HSE06": 1.91, "HISS": 2.33, "r²SCAN": 1.54}, {"member": "C_Si–F_C", "HSE06": 2.89, "DD-r²SCAN": 3.13, "HISS": 3.36, "r²SCAN": 2.52}, {"member": "F_C–N_C", "note": "It lies on the hexagonal site of C and the quasi-cubic site of C. Its own record has further notes. In F_C–N_C(0), F has left its site. In F_C–N_C(-1), F has left its site.", "HSE06": 3.02, "DD-r²SCAN": 3.1, "HISS": 3.41, "r²SCAN": 2.53}, {"member": "F_C–Mg_Si", "note": "It lies on the hexagonal site of Si and the quasi-cubic site of C. 0 is never the stable charge. Its own record has further notes.", "HSE06": 1.8, "DD-r²SCAN": 1.97, "HISS": 2.2}, {"member": "F_C–Si_C", "note": "It lies on the quasi-cubic site of C and the quasi-cubic site of C. It's outside the gap in r²SCAN.", "HSE06": 3.03, "DD-r²SCAN": 3.25, "HISS": 3.48, "r²SCAN": 2.65}, {"member": "F_C–Sc_Si", "note": "It lies on the hexagonal site of Si and the quasi-cubic site of C.", "HSE06": 2.78, "DD-r²SCAN": 2.88, "HISS": 3.08, "r²SCAN": 2.37}, {"member": "F_C–Ti_Si", "note": "It lies on the hexagonal site of Si and the quasi-cubic site of C. Its own record has further notes.", "HSE06": 2.53, "DD-r²SCAN": 2.71, "HISS": 2.92, "r²SCAN": 2.2}, {"member": "F_C–V_Si", "note": "It lies on the hexagonal site of Si and the quasi-cubic site of C.", "HSE06": 2.54, "DD-r²SCAN": 2.69, "HISS": 2.85, "r²SCAN": 2.19}]}, {"quantity": "the mean of the two charges' relaxation energies, in eV", "methods_and_checks": ["DFT, in supercells of 120 to 224 sites, with the screened hybrid HSE06, r²SCAN with 1/ε∞ of exact exchange (DD-r²SCAN), the middle-range hybrid HISS and plain r²SCAN. Each has its own band edges and its own curves, along the line between the two charges' minima. A small v is a vacancy. These missed their lab check: 20 in HSE06, mostly in GaN, were too large by 0.17 eV on average (53% of their mean), as an offset and not a factor, though changes within a host were good to 28%."], "members": [{"member": "F_C–v_C", "note": "It lies on the quasi-cubic site of C and the quasi-cubic site of C. Its own record has further notes.", "HSE06": 0.62, "DD-r²SCAN": 0.67, "HISS": 0.74, "r²SCAN": 0.59}, {"member": "F_C–v_Si", "note": "It lies on the hexagonal site of C and the quasi-cubic site of Si. Its own record has further notes.", "HSE06": 0.37, "DD-r²SCAN": 0.4, "HISS": 0.46}, {"member": "Be_Si–F_C", "note": "It lies on the hexagonal site of Si and the quasi-cubic site of C. 0 is never the stable charge. Its own record has further notes.", "HSE06": 1.13, "DD-r²SCAN": 1.17, "HISS": 1.28, "r²SCAN": 1.05}, {"member": "C_Si–F_C", "HSE06": 0.51, "DD-r²SCAN": 0.58, "HISS": 0.63, "r²SCAN": 0.48}, {"member": "F_C–N_C", "note": "It lies on the hexagonal site of C and the quasi-cubic site of C. Its own record has further notes. In F_C–N_C(0), F has left its site. In F_C–N_C(-1), F has left its site. HSE06's, HISS's and r²SCAN's rest on an extended curve.", "HSE06": 0.54, "DD-r²SCAN": 0.55, "HISS": 0.62, "r²SCAN": 0.51}, {"member": "F_C–Mg_Si", "note": "It lies on the hexagonal site of Si and the quasi-cubic site of C. 0 is never the stable charge. Its own record has further notes.", "HSE06": 1.05, "DD-r²SCAN": 1.1, "HISS": 1.21, "r²SCAN": 0.96}, {"member": "F_C–Si_C", "note": "It lies on the quasi-cubic site of C and the quasi-cubic site of C.", "DD-r²SCAN": 0.5, "HISS": 0.55, "r²SCAN": 0.4}, {"member": "F_C–Sc_Si", "note": "It lies on the hexagonal site of Si and the quasi-cubic site of C.", "HSE06": 0.46, "DD-r²SCAN": 0.48, "HISS": 0.54, "r²SCAN": 0.42}, {"member": "F_C–Ti_Si", "note": "It lies on the hexagonal site of Si and the quasi-cubic site of C. Its own record has further notes.", "HSE06": 0.51, "DD-r²SCAN": 0.51, "HISS": 0.81, "r²SCAN": 0.43}, {"member": "F_C–V_Si", "note": "It lies on the hexagonal site of Si and the quasi-cubic site of C.", "HSE06": 0.54, "DD-r²SCAN": 0.55, "HISS": 0.63, "r²SCAN": 0.44}]}, {"quantity": "the classical barrier to capturing an electron, in eV, where the level is in the gap and the curves give one under 2.5", "methods_and_checks": ["DFT, in supercells of 120 to 224 sites, with the screened hybrid HSE06, r²SCAN with 1/ε∞ of exact exchange (DD-r²SCAN), the middle-range hybrid HISS and plain r²SCAN. Each has its own band edges and its own curves, along the line between the two charges' minima. A small v is a vacancy. These missed their lab check: half of 16 in HSE06 were 0.12 to 2.3 eV where the measured activation energy is under 0.09, so a high one doesn't show that the real capture is slow."], "members": [{"member": "F_C–v_C", "note": "It lies on the quasi-cubic site of C and the quasi-cubic site of C. Its own record has further notes. HSE06's is not found, as the level stops moving."}, {"member": "F_C–v_Si", "note": "It lies on the hexagonal site of C and the quasi-cubic site of Si. Its own record has further notes."}, {"member": "Be_Si–F_C", "note": "It lies on the hexagonal site of Si and the quasi-cubic site of C. 0 is never the stable charge. Its own record has further notes.", "r²SCAN": 0.03}, {"member": "C_Si–F_C", "HSE06": 0.02, "DD-r²SCAN": 0.0, "HISS": 0.02, "r²SCAN": 0.07}, {"member": "F_C–N_C", "note": "It lies on the hexagonal site of C and the quasi-cubic site of C. Its own record has further notes. In F_C–N_C(0), F has left its site. In F_C–N_C(-1), F has left its site. DD-r²SCAN's rests on an extended curve.", "HSE06": 0.08, "DD-r²SCAN": 0.01, "HISS": 0.05, "r²SCAN": 0.09}, {"member": "F_C–Mg_Si", "note": "It lies on the hexagonal site of Si and the quasi-cubic site of C. 0 is never the stable charge. Its own record has further notes. HSE06's is not found, as the level stops moving."}, {"member": "F_C–Si_C", "note": "It lies on the quasi-cubic site of C and the quasi-cubic site of C.", "HSE06": 0.06, "DD-r²SCAN": 0.02, "HISS": 0.05}, {"member": "F_C–Sc_Si", "note": "It lies on the hexagonal site of Si and the quasi-cubic site of C. DD-r²SCAN's and HISS's rest on an extended curve.", "HSE06": 0.01, "DD-r²SCAN": 0.01, "HISS": 0.0, "r²SCAN": 0.02}, {"member": "F_C–Ti_Si", "note": "It lies on the hexagonal site of Si and the quasi-cubic site of C. Its own record has further notes.", "HSE06": 0.0, "DD-r²SCAN": 0.03, "HISS": 0.01, "r²SCAN": 0.0}, {"member": "F_C–V_Si", "note": "It lies on the hexagonal site of Si and the quasi-cubic site of C. HSE06's, DD-r²SCAN's, HISS's and r²SCAN's rest on an extended curve.", "HSE06": 0.0, "DD-r²SCAN": 0.05, "HISS": 0.03, "r²SCAN": 0.0}]}, {"quantity": "the classical barrier to capturing a hole, in eV, where the level is in the gap and the curves give one under 2.5", "methods_and_checks": ["DFT, in supercells of 120 to 224 sites, with the screened hybrid HSE06, r²SCAN with 1/ε∞ of exact exchange (DD-r²SCAN), the middle-range hybrid HISS and plain r²SCAN. Each has its own band edges and its own curves, along the line between the two charges' minima. A small v is a vacancy. These missed their lab check: half of 16 in HSE06 were 0.12 to 2.3 eV where the measured activation energy is under 0.09, so a high one doesn't show that the real capture is slow."], "members": [{"member": "F_C–v_C", "note": "It lies on the quasi-cubic site of C and the quasi-cubic site of C. Its own record has further notes. HSE06's is 0.3 to 0.6, by where the extension begins. r²SCAN's rests on an extended curve."}, {"member": "F_C–v_Si", "note": "It lies on the hexagonal site of C and the quasi-cubic site of Si. Its own record has further notes. HSE06's is 2.1 to over 2.5, by where the extension begins. HISS's rests on an extended curve. In HSE06 the range of the hole's barrier includes an extension from a point at which two orbitals seem to mix, which tends to be too high."}, {"member": "Be_Si–F_C", "note": "It lies on the hexagonal site of Si and the quasi-cubic site of C. 0 is never the stable charge. Its own record has further notes. HSE06's, DD-r²SCAN's, HISS's and r²SCAN's rest on an extended curve.", "r²SCAN": 0.07}, {"member": "C_Si–F_C", "note": "HSE06's, DD-r²SCAN's, HISS's and r²SCAN's rest on an extended curve."}, {"member": "F_C–N_C", "note": "It lies on the hexagonal site of C and the quasi-cubic site of C. Its own record has further notes. In F_C–N_C(0), F has left its site. In F_C–N_C(-1), F has left its site. HSE06's is over 2.5. r²SCAN's rests on an extended curve."}, {"member": "F_C–Mg_Si", "note": "It lies on the hexagonal site of Si and the quasi-cubic site of C. 0 is never the stable charge. Its own record has further notes. HSE06's, DD-r²SCAN's, HISS's and r²SCAN's rest on an extended curve.", "r²SCAN": 0.07}, {"member": "F_C–Si_C", "note": "It lies on the quasi-cubic site of C and the quasi-cubic site of C. HSE06's is over 2.5."}, {"member": "F_C–Sc_Si", "note": "It lies on the hexagonal site of Si and the quasi-cubic site of C. HSE06's is over 2.5."}, {"member": "F_C–Ti_Si", "note": "It lies on the hexagonal site of Si and the quasi-cubic site of C. Its own record has further notes. HSE06's is over 2.5."}, {"member": "F_C–V_Si", "note": "It lies on the hexagonal site of Si and the quasi-cubic site of C. HSE06's is over 2.5."}]}]}